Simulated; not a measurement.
{"formula": "Ba3GeO5", "space_group": "R3m", "property": "pair of antisites", "of": {"defect": "Ba and Ge on each other's sites", "charge": 0}, "method": {"name": "r²SCAN supercell, relaxed in a fixed cell", "program": "dft", "known_error": "It wasn't checked against measurement; in our tests larger cells changed it by up to 0.52 eV, and may change it by more where the two atoms aren't neighbours or leave their sites."}, "notes": ["Only the neutral defect was calculated, though in a crystal with a gap a charged one may cost less.", "An element's sites are numbered in the order in which the structure lists them.", "The remaining notes are on the crystal's structure and ground state.", "The gap in r²SCAN is typically 20 to 30% too narrow, by our tests."], "values": {"energy_to_exchange_two_nearby_atoms_eV": null}, "structure": {"cell": {"a": 7.97, "c": 28.651}, "sites": [["Ba", "9b", 0.1569, 0.8431, 0], ["Ba", "9b", 0.1709, 0.8291, 0.7739], ["Ba", "9b", 0.1718, 0.8282, 0.5516], ["Ge", "3a", 0, 0, 0.226], ["Ge", "3a", 0, 0, 0.443], ["Ge", "3a", 0, 0, 0.6618], ["O", "3a", 0, 0, 0.0584], ["O", "3a", 0, 0, 0.288], ["O", "3a", 0, 0, 0.5042], ["O", "3a", 0, 0, 0.6004], ["O", "3a", 0, 0, 0.8185], ["O", "3a", 0, 0, 0.9421], ["O", "9b", 0.1208, 0.8792, 0.6819], ["O", "9b", 0.2122, 0.7878, 0.0898], ["O", "9b", 0.2125, 0.7875, 0.872]], "relaxed_in": "r²SCAN", "starting_structure": "a calculated one from the Materials Project"}, "ground_state": {"method": "r²SCAN", "program": "dft", "energy_above_hull_meV_per_atom": 60, "magnetic_order": "none"}, "notes_on_the_results": {"notes": ["Its energy isn't settled. Of the 35 atoms over 5.1 Å away, it moves 16 by more than the 0.5 Å that is allowed. The largest such move is O's 2.40 Å, so the supercell may be too small for it, or the crystal unstable. The crystal itself has a lower form, into which the defect lets it relax. With both atoms back on their own sites, the supercell of 81 atoms relaxes to 18 meV per atom under the crystal, or 1.50 eV in all. There O has moved furthest, by 2.23 Å, and to within 0.1 Å the space group is P1. In a supercell of 81 atoms that repeats every 10.6 Å, the calculation gave 3.12 eV for the exchange of Ba1–Ge3 (3.99 Å). The swap is set against the supercell relaxed without it, which lies 1.50 eV under the undistorted crystal. A lone swap's energy in this crystal may be very different, so nothing here counts as a value. A learned potential (PET-OMat) finds the crystal itself ready to distort, as DFT does, so DFT started from the undistorted crystal. Other minima weren't looked for, and one may be lower.", "The remaining notes are on the crystal's structure and ground state.", "The crystal lies 60 meV per atom above another structure of this formula, one from the Materials Project in space group P4/ncc."]}, "run_times": {"this_property": ["The learned potential PET-OMat, relaxations of a supercell with an antisite pair (81 atoms, 9 defect positions): 2.6 min on 16 vCPUs (AMD EPYC).", "r²SCAN relaxation in a fixed cell, 10 runs (81 atoms, 4 k-points): from 51 s (16 steps) to 3.0 min (31 steps) on 16 vCPUs (AMD EPYC), summing to 19 min.", "r²SCAN single point, 20 runs (81 atoms): from 25 s (4 k-points, spin-polarised) to 61 s (12 k-points) on 16 vCPUs (AMD EPYC), summing to 13 min.", "r²SCAN single point, 2 runs (27 atoms): 26 s (12 k-points) and 47 s (36 k-points) on 4 vCPUs (AMD EPYC).", "Together these used 9.2 vCPU-hours.", "Its runs, timed or not, include those on the perfect crystal."]}}